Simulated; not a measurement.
{"formula": "LiBa4Tl3", "space_group": "R-3m", "property": "plasma frequency and Fermi velocity", "method": {"name": "r²SCAN", "program": "The DFT code and BoltzTraP2 26.3.1", "known_error": "In our tests on 28 metals, its plasma frequencies missed the measured ones by 13% in the median and were mostly too high, most of all in the magnets Fe and FeSn, at 1.7 and 2.6 times the measured."}, "notes": ["BoltzTraP2 interpolated the bands from 765 irreducible k-points. The sums over the Fermi surface are at 300 K, without spin–orbit coupling. The plasma frequency is Drude's, unscreened. All electrons are taken to have one mean free path λ, which isn't calculated. Correlations that make electrons heavier are left out.", "These are the figures of the magnetic order that is given, and can change much with that order."], "caution": "The crystal's structure or ground state is in some doubt; see the notes after the results.", "structure": {"cell": {"a": 6.058, "c": 29.908}, "sites": [["Li", "3a", 0, 0, 0], ["Ba", "6c", 0, 0, 0.1279], ["Ba", "6c", 0, 0, 0.3783], ["Tl", "3b", 0, 0, 0.5], ["Tl", "6c", 0, 0, 0.2533]], "relaxed_in": "r²SCAN", "starting_structure": "a calculated one from the Alexandria database"}, "values": {"plasma_frequency_eV": 1.87, "rms_fermi_velocity_1e5_m_per_s": 3.1, "resistivity_times_mean_free_path_1e-16_ohm_m2": 48.2, "lowest_plasma_frequency_eV": 1.21, "highest_plasma_frequency_eV": 2.13, "resistivity_times_mean_free_path_along_best_axis_1e-16_ohm_m2": 37.9, "resistivity_times_mean_free_path_along_worst_axis_1e-16_ohm_m2": 106}, "ground_state": {"method": "r²SCAN", "program": "dft", "energy_above_hull_meV_per_atom": 18, "magnetic_order": "antiferromagnetic"}, "notes_on_the_results": {"notes": ["The plasma frequency is 2.13 eV in the ab plane and 1.21 along c, with a root mean square of 1.87. On their own k-mesh, these sums have 0.56 states per eV and atom at the Fermi level.", "The resistivity times λ is 37.9 × 10⁻¹⁶ Ω m² in the ab plane and 106 along c, with a harmonic mean of 48.2.", "The remaining notes are on the crystal's structure and ground state.", "DFT often gives a metal weak moments that the real one lacks, so this one's may not be real.", "Spin–orbit coupling takes the ground state's density of states at the Fermi level from 0.60 to 0.76 per eV per atom. So large a change may come from a sharp peak, and is then unreliable."]}, "run_times": {"this_property": ["r²SCAN single point with band energies, 9 runs (16 atoms, 128 k-points, spin-polarised): from 32 s (bands at 20 k-points) to 4.6 min (bands at 320 k-points) on 16 vCPUs (Intel Xeon), summing to 22 min.", "BoltzTraP2, band interpolation and Boltzmann transport, 5 runs (16 atoms, 20 bands): from 4 s (299 irreducible k-points) to 8 s (765 irreducible k-points) on 4 vCPUs (Intel Xeon), summing to 27 s.", "Together these used 6.0 vCPU-hours."]}}